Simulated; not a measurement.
{"formula": "Mn2RhN", "space_group": "R-3m", "property": "optical response and colour of a metal", "method": {"name": "r²SCAN", "program": "dft", "known_error": "In our tests on 21 metals, its reflectance near 633 nm missed the measured one by 4 percentage points in the median, but by 19 to 28 in copper, TiN and AuAl₂, and in an earlier test by 38 in VN."}, "notes": ["The spectrum is that of independent particles, without local fields or spin–orbit coupling. The free electrons' damping isn't calculated, but taken as 0.1 eV. The transitions between bands are smeared by 0.1 eV, and their lifetimes, which would smooth peaks and dips, are left out.", "A reflectance is a flat surface's at normal incidence, and the colour is that of its mirror reflection in daylight. They and ε are means over polarisations. The film is free-standing and has that mean ε, and the sunlight is AM1.5G. The sphere is far smaller than the wavelength, and a value for a range is a mean over photon energy.", "These are the figures of the magnetic order that is given, and can change much with that order. The plasma energy and colour can be far off if the moments are false. Its magnetic order, with its orbitals, has less symmetry than the structure, and so adds to any difference between polarisations. Domains, or warmth, would average that part out.", "The lowest plasmon is taken as the first energy at which ε₁ rises through zero with an ε₂ under 2, or under 5 if that zero is sharp. The strongest peak of energy loss can lie far higher. Over 8 eV ε₁ often grazes zero, so the plasmon can be many eV wide, and another zero could have counted. Its energy hasn't been tested against measurement.", "The remaining notes are on the crystal's structure and ground state.", "r²SCAN can give a metal moments that are too large, or that the real one lacks, and can choose the wrong order.", "r²SCAN's large moments on Mn made several metals' volumes over 5% too large in our tests."], "caution": "The crystal's structure or ground state is in some doubt; see the notes after the results.", "structure": {"cell": {"a": 2.858, "c": 19.654}, "sites": [["Mn", "6c", 0, 0, 0.2278], ["Rh", "3a", 0, 0, 0], ["N", "3b", 0, 0, 0.5]], "relaxed_in": "r²SCAN", "starting_structure": "a calculated one from the Alexandria database"}, "values": {"unscreened_plasma_energy_of_free_electrons_eV": 4.04, "polarisation_of_plasmon_and_onset": "across c", "lowest_plasmon_eV": 10.32, "interband_onset_eV": null, "reflectance_percent": {"450 nm": 51, "550 nm": 54, "633 nm": 59, "650 nm": 60}, "permittivity_at_633_nm": {"ε1": -4.8, "ε2": 18}, "interband_ε2": {"0.5 eV": 125, "0.75 eV": 65, "1 eV": 42, "1.25 eV": 30, "1.5 eV": 23, "2 eV": 18, "3 eV": 15, "5 eV": 7.1}, "plasmonic_quality_−ε1/ε2_at_633_nm": 0.26, "colour_CIELAB": {"L*": 79, "a*": 2, "b*": 3, "C*": 4}, "sunlight_absorbed_by_an_opaque_piece_percent": 36, "daylight_through_a_10_nm_film_percent": 26, "width_of_hyperbolic_range_eV": null, "absorption_of_a_small_sphere_in_water_um2_per_um3": {"400 to 700 nm": 16, "700 to 1350 nm": 4.5}, "mean_interband_ε2_from_800_to_2500_nm": 51}, "ground_state": {"method": "r²SCAN", "program": "dft", "energy_above_hull_meV_per_atom": 44, "magnetic_order": "antiferromagnetic"}, "notes_on_the_results": {"notes": ["The free electrons' plasma energy is 4.04 eV (4.3 across c and 3.5 along c). The plasmon is given for light polarised across c, where the crystal conducts best. With the transitions between bands, the lowest plasmon lies at 10.32 eV, where that polarisation's ε₁ rises through zero and ε₂, with the free electrons' part, is 1.7.", "For light polarised across c, the ε₂ of the transitions between bands is already over 1 at 0.3 eV, the lowest energy that is looked at, so no onset is given. A clear window, in which it stays under 1 just above the plasmon, is looked for only where the plasmon lies under 5 eV.", "At 633 nm, depending on the polarisation, the reflectance runs from 56 to 63%, a contrast of 6 points by the unrounded values.", "The absorption of a small sphere of it in water has no strong, clear peak between 0.5 and 5 eV, but rises to 74 μm² per μm³ by 5 eV. The sphere's plasmon needs ε₁ near −3.5 and a small ε₂.", "From 2.13 eV to 3.12 eV, ε₁ is negative for one polarisation and positive for another, and that is the widest of several such stretches. But to count as hyperbolic it has to be larger in size than ε₂ in both, and no such range is 0.05 eV wide. Within that stretch it comes nearest at 2.32 eV, where ε is −3.2 + 14i across c and 1.2 + 19i along c.", "The order of its spins splits polarisations that the structure makes alike, so its contrast between polarisations and any hyperbolic range may owe something to that order, and aren't given as values.", "The remaining notes are on the crystal's structure and ground state.", "In its magnetic order, a distortion strains the crystal by up to 1.5% and shifts atoms by up to 0.03 Å, which is averaged out in the structure that is given."]}, "run_times": {"this_property": ["r²SCAN single point with independent-particle optics (8 atoms, 968 k-points, 484-point k-mesh for the optics, 115 bands, k·p interpolation between the k-points, spin-polarised): 84 s on 16 vCPUs (AMD EPYC)."]}}